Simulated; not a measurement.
{"formula": "CaAg2IrF8", "space_group": "P2/m", "property": "electric field gradients and quadrupole couplings", "method": {"name": "r²SCAN", "program": "dft", "known_error": "These runs use the DFT code's usual PAW data, as the ground state did."}, "notes": ["The gradients are for atoms at rest. Vzz is the tensor's principal value of largest size. A coupling is the size of eQVzz/h, for the isotope's tabulated quadrupole moment Q (Stone, IAEA, INDC(NDS)-0833, 2021). A site's number counts its element's sites in the structure's order.", "Spin–orbit coupling is left out, which can move the gradients at and beside Ir. In our tests it moved some heavy elements' by next to nothing, and Bi's in Bi₂Se₃ by over half.", "The gradients are those of the magnetic state, whose order, uneven filling of the orbitals or slight distortion can give a site a gradient or an asymmetry that the structure's symmetry forbids. Where it makes a site's atoms differ, the largest is given. An NQR line leaves out the hyperfine field of that order, which would split it.", "The gradient at Ir depends on how its open d shell is filled, which spin–orbit coupling, left out here, can change. In our tests on four salts of Fe with nearly degenerate d orbitals, the splittings were mostly 1.6 to 3 times too large.", "The remaining notes are on the crystal's structure and ground state.", "Without a U, r²SCAN can turn an insulating oxide or halide with moments into a metal.", "The magnetic orders were compared without spin–orbit coupling, which is strong on Ir, and can change which is lowest.", "r²SCAN can give a metal moments that are too large, or that the real one lacks, and can choose the wrong order."], "caution": "Some of these results are doubtful; see the notes after them.", "values": {"sites": {"Ag": {"Vzz_1e21_V_per_m2": 5.08, "asymmetry": 0.08}, "Ca": {"Vzz_1e21_V_per_m2": 3.85, "asymmetry": 0.93, "isotope": "43Ca", "quadrupole_coupling_size_MHz": 3.8, "highest_NQR_line_MHz": 0.739}, "Ir": {"Vzz_1e21_V_per_m2": -7.5, "asymmetry": 0.97, "isotope": "191Ir", "quadrupole_coupling_size_MHz": 148, "highest_NQR_line_MHz": 84.8}, "F1": {"Vzz_1e21_V_per_m2": 2.17, "asymmetry": 0.24}, "F2": {"Vzz_1e21_V_per_m2": 14.7, "asymmetry": 0.08}, "F3": {"Vzz_1e21_V_per_m2": 15.9, "asymmetry": 0.06}}}, "structure": {"cell": {"a": 4.174, "b": 7.189, "c": 5.612, "beta": 96.53}, "sites": [["Ag", "2i", 0, 0.2502, 0], ["Ca", "1g", 0.5, 0, 0.5], ["Ir", "1h", 0.5, 0.5, 0.5], ["F", "2m", 0.0252, 0, 0.2651], ["F", "2n", 0.1004, 0.5, 0.2867], ["F", "4o", 0.4205, 0.2855, 0.7083]], "relaxed_in": "r²SCAN", "starting_structure": "a calculated one from the Alexandria database"}, "ground_state": {"method": "r²SCAN", "program": "dft", "energy_above_hull_meV_per_atom": 54, "magnetic_order": "ferromagnetic", "kind_of_order_is_decided_in_this_method": false}, "notes_on_the_results": {"notes": ["By Löwdin's projections in the DFT code, Ir's d orbitals hold 6.83 electrons, and dxy + dx²−y² − (dxz + dyz)/2 − dz² is +0.02, with z along the axis of Vzz. These counts move charge from anions to cations, so they compare only between sites with like neighbours, and to about 0.03 electron. A positive imbalance makes Vzz more positive, but uneven p orbitals, which aren't counted, often outweigh it.", "The gradient at Ir is less sure than the known error says.", "At Ag, Ca, F1, F2 and F3, a coarser mesh of k-points may change the gradient by up to a quarter, or by 0.04 × 10²¹ V/m² where it is small.", "Where the asymmetry is near 1, Vzz's sign and axis say little.", "The remaining notes are on the crystal's structure and ground state.", "The magnetic order is undecided, since the lowest states are too close to rank with confidence.", "The ground state's Fermi level lies about 0.4 eV below a gap of about 2.1 eV, with 1 hole between them for every 12 atoms."]}, "run_times": {"this_property": ["r²SCAN single point with electric field gradients (12 atoms, 1,152 k-points, spin-polarised): 56 s on 16 vCPUs (Intel Xeon).", "r²SCAN single point with electric field gradients on a coarser k-mesh as a check (12 atoms, 560 k-points, spin-polarised): 39 s on 16 vCPUs (Intel Xeon).", "r²SCAN single point (12 atoms, 576 k-points, spin-polarised): 68 s on 16 vCPUs (AMD EPYC).", "Together these used 43 vCPU-minutes."]}}